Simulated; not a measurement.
{"formula": "KNpO3", "space_group": "Pnma", "property": "Mössbauer parameters", "of": {"nucleus": "237Np"}, "method": {"name": "r²SCAN", "program": "dft", "known_error": "In our tests its isomer shifts missed 6 measured ones by 6 mm/s on average, of a range of 92."}, "notes": ["The parameters are for atoms at rest. They are calculated with harder PAW data than usual. Velocities are for the γ ray of 59.54 keV. They are calculated without the U, on the structure and in the magnetic order that r²SCAN+U gave. The coupling is eQVzz, for the ground level's tabulated quadrupole moment Q of +3886 mb (Stone, IAEA, INDC(NDS)-0833, 2021).", "The isomer shift is against NpAl₂, from the density at the nucleus by a straight line that is fitted to the measured shifts of 6 sites. So few sites, of which only one is in a metal, make the known error itself unsure. The one of Np(VI) was missed by 16 mm/s when it was left out of the fit. We haven't compared this nucleus's calculated couplings with measured ones.", "Spin–orbit coupling is left out, which can move the gradients at and beside Np. In our tests it moved some heavy elements' by next to nothing, and Bi's in Bi₂Se₃ by over half.", "The gradients are those of the magnetic state, whose order, uneven filling of the orbitals or slight distortion can give a site a gradient or an asymmetry that the structure's symmetry forbids.", "The remaining notes are on the crystal's structure and ground state.", "The ground state's moments on neptunium are the spins alone, without the orbital moments that spin–orbit coupling brings. The real moments on neptunium, and their order, may be quite different, or they may vanish.", "With spin–orbit coupling a gap in r²SCAN+U is usually too narrow, so it needn't be nearer the real one than the gap without.", "r²SCAN+U can choose the wrong magnetic order, or give one to a crystal that really has none."], "caution": "The crystal's structure or ground state is in some doubt; see the notes after the results.", "structure": {"cell": {"a": 6.083, "b": 8.593, "c": 6.093}, "sites": [["K", "4c", 0.0011, 0.25, 0.4991], ["Np", "4a", 0, 0, 0], ["O", "4c", 0.4989, 0.25, 0.524], ["O", "8d", 0.2364, 0.5135, 0.7693]], "relaxed_in": "r²SCAN+U (U = 1 eV on Np)", "starting_structure": "a calculated one from the Open Quantum Materials Database"}, "values": {"sites": {"Np": {"isomer_shift_mm_per_s": -35, "quadrupole_coupling_mm_per_s": null}}}, "ground_state": {"method": "r²SCAN+U", "program": "dft", "energy_above_hull_meV_per_atom": 25, "magnetic_order": "ferromagnetic"}, "notes_on_the_results": {"notes": ["At Np the calculation gives a quadrupole coupling eQVzz of −32.43 mm/s, from Vzz = −16.6 at 77° to its shortest bond (to O) and η = 0.52, with Vzz in 10²¹ V/m².", "No quadrupole coupling is given as a value, since the f shell may be partly filled, and this calculation can't be relied on for which of its orbitals are filled.", "No hyperfine field is given, since at Np it usually comes mostly from the 5f electrons' orbital moment, which needs spin–orbit coupling.", "The remaining notes are on the crystal's structure and ground state.", "The electrons with a U may settle in several states, and this is the lowest that a search found in this cell."]}, "run_times": {"this_property": ["r²SCAN single point (20 atoms, 36 k-points, spin-polarised): 1.8 min on 4 vCPUs (Intel Xeon).", "r²SCAN single point (20 atoms, 108 k-points, spin-polarised): 47 s on 16 vCPUs (Intel Xeon).", "r²SCAN single point with electric field gradients (20 atoms, 108 k-points, spin-polarised, 800 eV cutoff): 1.7 min on 16 vCPUs (Intel Xeon).", "Together these used 47 vCPU-minutes."]}}